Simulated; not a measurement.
{"formula": "Cs2LiBi", "space_group": "Cmcm", "property": "band gap", "method": {"name": "HSE06, without phonons or spin–orbit coupling, but for the values that name the coupling", "program": "dft", "known_error": "In our tests on 56 compounds of Tl, Pb or Bi, HSE06 without spin–orbit coupling missed the measured gap by 0.5 eV on average, and was usually too wide."}, "notes": ["HSE06's band edges were sought on its k-mesh, at points where the ground state's bands lie at or near their edges, and where its own levels pointed to a narrower gap. So a place that symmetry doesn't fix is usually taken from those bands, and is only rough.", "The change that spin–orbit coupling makes to the gap is from HSE06 made self-consistent with it.", "In our tests on 16 gaps under 4 eV, HSE06 with the coupling was 0.2 eV narrower than measured on average, and it can be 1 eV narrower in an ionic crystal.", "Coordinates of k are in the reciprocal axes of the conventional cell.", "The remaining notes are on the crystal's structure and ground state.", "The ground state's two gaps alone don't show whether spin–orbit coupling has inverted the bands."], "values": {"band_gap_eV": 1.11, "gap_type": "indirect", "valence_top_at": "near k = (0.29, 0.06, 0.4)", "conduction_bottom_at": "Γ", "least_direct_gap_eV": 1.14, "least_direct_gap_at": "Γ", "band_gap_with_spin_orbit_eV": 0.75, "least_direct_gap_with_spin_orbit_eV": 0.86}, "structure": {"cell": {"a": 11.761, "b": 8.918, "c": 6.791}, "sites": [["Cs", "8g", 0.167, 0.3619, 0.25], ["Li", "4a", 0, 0, 0], ["Bi", "4c", 0, 0.7591, 0.25]], "relaxed_in": "r²SCAN+rVV10", "starting_structure": "a calculated one, made by putting other elements into a structure from the Materials Project or the Crystallography Open Database and relaxing it with the learned potential PET-OMat"}, "ground_state": {"method": "r²SCAN+rVV10", "program": "dft", "energy_above_hull_meV_per_atom": 2, "band_gap_eV": 0.99, "band_gap_with_spin_orbit_eV": 0.68, "magnetic_order": "none"}, "run_times": {"this_property": ["HSE06 single point with band energies, 2 runs (8 atoms): 21 s (54 k-points, bands at 5 k-points) and 32 s (3×3×3 k-mesh, bands at 6 k-points) on 16 vCPUs (Intel Xeon).", "HSE06+SOC single point with band energies (8 atoms, 3×3×3 k-mesh, bands at 2 k-points): 66 s on 16 vCPUs (Intel Xeon).", "Together these used 32 vCPU-minutes."]}}